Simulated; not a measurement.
{"formula": "Ca3Mg4Cu2", "space_group": "C2/m", "property": "relaxed structure and formation energy", "method": {"name": "r²SCAN", "program": "dft", "known_error": "On alloys and other crystals with few anions or none in our tests, it missed measured formation enthalpies by 0.05 eV per atom and volumes by 1.5% on average. Its competing phases and elements may have used any of our builds. Put on one zero, their energies agreed within 0.13 meV per atom in nine of ten, but about one magnetic run in fifty ended in another state."}, "notes": ["A learned potential took the relaxation's first steps, and DFT finished it. No distortion of lower symmetry was looked for, except any that an order of spins or orbitals brings, so the crystal may be unstable against one.", "The hull is built from a list of measured and predicted phases of these elements, in the same method. Most of those were relaxed by a learned potential and then loosely by DFT, which in a few left the potential's cell as it was.", "In our tests the cohesive energies of 22 transition metals missed by 0.4 eV per atom on average, and a compound carries its elements' errors in proportion.", "The states at the Fermi level are averaged over about 0.1 eV.", "A label such as Ca1 counts that element's sites, in the structure's order.", "The formation energy is relative to fcc Ca, hcp Mg and fcc Cu.", "Our list of phases has no other structure of this formula, so none was compared."], "values": {"formation_energy_eV_per_atom": -0.008, "energy_above_hull_meV_per_atom": 117, "cohesive_energy_eV_per_atom": 2.33, "band_gap_eV": 0.0, "states_at_fermi_level_per_eV_per_atom": 0.61, "unenhanced_sommerfeld_coefficient_mJ_per_K2_per_mol_of_atoms": 1.44, "density_g_per_cm3": 2.47, "volume_Å3_per_atom": 25.73, "magnetic_order": "none", "dimensions_of_bonding": 3, "is_polar": false, "nearest_neighbours_Å": {"Mg–Cu": 2.66, "Ca–Cu": 2.91}, "neighbours": {"Ca1": "4 Cu at 2.91 Å, 6 Mg (4 at 3.31 and 2 at 3.49 Å) and 2 Ca at 3.51 Å", "Ca2": "2 Cu at 3.04 Å (79° apart), 3 Ca (1 at 3.51 and 2 at 3.86 Å) and 8 Mg at 3.52 to 3.94 Å", "Mg1": "3 Cu (2 at 2.66 and 1 at 2.68 Å), 4 Mg (2 at 3.19 and 2 at 3.22 Å) and 4 Ca (1 at 3.49, 2 at 3.52 and 1 at 3.71 Å)", "Mg2": "1 Cu at 2.93 Å, 3 Mg (1 at 3.07 and 2 at 3.19 Å) and 6 Ca (2 at 3.31, 2 at 3.55 and 2 at 3.94 Å) [2 more Mg at 3.86 Å]", "Cu": "4 Mg (2 at 2.66, 1 at 2.68 and 1 at 2.93 Å) and 4 Ca (2 at 2.91 and 2 at 3.04 Å)"}, "shortest_distances_of_other_pairs_Å": {"Cu–Cu": 3.86}, "lowest_mixture_of_other_formulas": [{"formula": "CaMg2", "space_group": "P6_3/mmc", "share_of_atoms": 0.667, "formation_energy_eV_per_atom": -0.131, "structure_is_from": "the Materials Project"}, {"formula": "CaCu5", "space_group": "P6/mmm", "share_of_atoms": 0.167, "formation_energy_eV_per_atom": -0.115, "structure_is_from": "the Materials Project"}, {"formula": "CaCu", "space_group": "P2_1/m", "share_of_atoms": 0.167, "formation_energy_eV_per_atom": -0.108, "structure_is_from": "the Materials Project"}], "energy_above_that_mixture_meV_per_atom": 117}, "structure": {"cell": {"a": 16.093, "b": 3.86, "c": 7.492, "beta": 95.62}, "sites": [["Ca", "2a", 0, 0, 0], ["Ca", "4i", 0.1567, 0, 0.36], ["Mg", "4i", 0.1996, 0, 0.8552], ["Mg", "4i", 0.4424, 0, 0.3244], ["Cu", "4i", 0.3643, 0, 0.9545]], "relaxed_in": "r²SCAN", "before_relaxation": {"source": "a calculated one from the Alexandria database", "space_group": "C2/m", "cell": {"a": 15.953, "b": 3.884, "c": 7.548, "beta": 94.76}, "sites": [["Ca", "2a", 0, 0, 0], ["Ca", "4i", 0.1555, 0, 0.365], ["Mg", "4i", 0.1984, 0, 0.8504], ["Mg", "4i", 0.4446, 0, 0.3229], ["Cu", "4i", 0.3646, 0, 0.95]]}}, "notes_on_the_results": {"notes": ["No moments survive from a start with parallel spins."]}, "run_times": {"relaxation_and_ground_state": ["The learned potential PET-MAD, first guess at the structure, which DFT may not use (9 atoms): 15 s on 4 vCPUs (Intel Xeon).", "r²SCAN single point, 2 runs (9 atoms): 12 s (162 k-points, light settings) and 66 s (48 k-points, spin-polarised) on 4 vCPUs (Intel Xeon).", "r²SCAN single point, 2 runs (9 atoms): 6 s (450 k-points) and 8 s (162 k-points, spin-polarised, light settings) on 16 vCPUs (AMD EPYC).", "r²SCAN relaxation, 2 runs (9 atoms, 5 steps): 18 s (450 k-points) and 19 s (200 k-points) on 16 vCPUs.", "r²SCAN single point with band energies (9 atoms, 200 k-points, bands at 282 k-points): 20 s on 16 vCPUs (Intel Xeon).", "Together these used 25 vCPU-minutes."]}}